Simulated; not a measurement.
{"material": "amorphous SiO₂/largely crystalline HfO₂ with an oxide layer of Zr", "family": "dipole layers between amorphous silica and largely crystalline hafnia", "design": {"dopant": "Zr", "codopant": null, "share": 50}, "added_cations_1e14_per_cm2": {"Zr": 7.26}, "method": "Learned potentials made this structure. NEP89 quenched the two films, and PET-MAD relaxed them, and then, with every mass set to 25 u, melted the middle of the stack at 5000 K, held it at 3200 K for 4.5 ps, cooled it to 1400 K in 9 ps and then to 100 K, and relaxed it. r²SCAN at 500 eV (PAW, Γ point, dipole correction) then relaxed it for up to 12 steps, towards 0.12 eV/Å. Atoms tagged 0 stayed where the potentials put them, and those tagged 2 moved as one body. The undoped stacks' and crystalline oxides' values were calculated beforehand in the DFT code, with the same PAW files. A threshold shift is the vacuum step of a blank, which is the same stack with a layer of HfO₂, less this stack's.", "check_against_measurements": "This method missed its check: for six elements, differences between mean shifts were 0.32 V off, where 0.25 was allowed and predicting no change gives 0.44. That supports a large change's direction, and not its size. The other quantities are unchecked. No measured shift was compared for Zr.", "limits": "There is no silicon channel, gate metal or fixed charge, and the layer was put at the interface by hand. The potentials have no explicit long-range electrostatics. PET-MAD's energies favour large dipoles more than r²SCAN's do, so it probably exaggerates differences between layers. The slab's free faces can set its gap. The melt's height is fixed by an assumed volume for each oxide, which the added thickness mostly repeats.", "note": "This is one small glass. Its step scatters from glass to glass by 0.6 to 1.2 V, depending on the layer, so only the mean of many is a prediction. A state's shares are as the DFT code divides it among the atoms, and another division would give other shares.", "zero_of_the_shifts": "The blank only adds HfO₂ to HfO₂, which should shift nothing, yet its vacuum step lies 0.26 ± 0.05 V from that of the stack with no layer, for an unknown cause. So the zero of these shifts is unsure by about that much, and those from the blank were mostly more negative than the measured ones. This layer's mean shift is negative from the blank and positive from the stack with no layer, so the calculation doesn't show which way it moves a threshold.", "threshold_shift_of_all_cells_V": {"mean": -0.075, "standard_error": 0.065, "cells": 125, "mean_from_the_stack_with_no_layer": 0.199}, "r2SCAN": {"vacuum_step_hafnia_less_silica_eV": -1.497, "slab_gap_eV": 4.217, "highest_filled_state_shares": {"O": 0.94, "Si": 0.0, "Hf": 0.05, "Zr": 0.02}, "lowest_empty_state_shares": {"O": 0.39, "Si": 0.0, "Hf": 0.6, "Zr": 0.01}, "threshold_shift_V": -0.18, "largest_force_left_eV_per_angstrom": 0.084, "dopants": {"Zr": {"effective_coordination_number": 4.91, "oxygen_bond_angstrom": 2.049, "share_of_its_oxygens_on_Si": 0.39, "share_of_its_oxygens_on_Hf": 0.48}}, "Si_O_Si_bridges": 42, "oxygens_on_one_Si": 12, "O_O_bonds": 0}, "structure_from_the_learned_potentials": {"cell_angstrom": [10.5, 10.5, 29.0], "elements": "O O O O Si O O Si Si Si O O Si O O O O Si Si O O O O O Si Si O Si O O O O O Si Si Si O Si Si Si Si O O O O O O Si O O O O O O O O O O Si Si Si O O Si O O Si O O O Si O O O Hf O O Hf O O O Hf O O Hf O Hf Hf O O O O Hf Hf Hf O O O Hf Hf O O O O O O O Hf Hf Hf Hf O O Hf Hf O O O O Hf O O Hf Hf O Hf O Hf O O O Hf O O O O O O Hf O O O O O O Zr O O Zr O O O O O Zr Zr Zr O O Zr O O O O O Zr Zr O", "tags": "010010111110011101101110100110101000000001110010011010100001000001101110212112121222212221121112211222222211111112221111121121121212121222221211111111111111111111111111", "positions_angstrom": [[6.782, 2.084, 7.375], [7.906, 9.038, 10.49], [2.41, 1.189, 8.172], [6.141, 0.869, 5.135], [0.442, 4.314, 11.958], [6.708, 7.78, 6.404], [7.979, 10.407, 14.112], [0.07, 1.214, 11.335], [9.947, 5.349, 9.635], [8.836, 1.278, 13.662], [1.803, 4.573, 12.875], [4.824, 8.987, 5.256], [7.979, 6.825, 6.822], [3.494, 2.57, 12.242], [4.578, 6.136, 9.807], [9.608, 6.864, 10.228], [10.348, 5.186, 8.057], [2.558, 0.422, 9.606], [8.257, 7.615, 9.753], [9.706, 1.882, 7.778], [1.443, 0.619, 10.775], [7.134, 5.486, 13.24], [8.72, 4.377, 10.154], [5.014, 4.557, 7.572], [6.43, 9.833, 10.689], [10.426, 5.354, 6.442], [1.465, 5.712, 5.99], [3.268, 3.801, 13.229], [2.284, 9.375, 9.132], [2.702, 5.34, 8.268], [0.32, 2.754, 11.676], [10.083, 3.88, 5.885], [10.048, 0.64, 12.774], [9.359, 0.531, 8.612], [7.016, 2.098, 5.762], [4.957, 0.007, 5.863], [5.346, 5.989, 5.314], [6.513, 0.741, 8.232], [1.21, 9.049, 7.896], [5.143, 7.518, 5.923], [9.977, 2.309, 6.231], [7.014, 6.641, 10.185], [3.24, 6.951, 14.346], [0.754, 5.004, 10.54], [9.336, 6.486, 5.946], [7.905, 10.429, 8.251], [3.902, 1.048, 10.278], [2.366, 6.455, 7.141], [0.948, 1.643, 5.896], [9.052, 2.032, 15.078], [6.319, 0.732, 9.837], [7.331, 5.355, 7.011], [9.613, 4.821, 12.746], [8.602, 1.874, 5.422], [3.828, 3.581, 9.756], [1.222, 7.476, 7.686], [6.362, 3.542, 5.362], [3.753, 7.246, 6.786], [2.174, 0.802, 6.576], [5.512, 7.212, 10.53], [5.979, 4.816, 6.292], [10.334, 9.829, 8.171], [5.356, 10.391, 7.461], [4.13, 4.898, 8.888], [1.809, 9.721, 6.548], [0.526, 1.621, 18.108], [4.387, 2.521, 10.848], [3.577, 0.885, 5.756], [9.464, 0.96, 10.174], [5.883, 3.09, 11.168], [8.165, 9.492, 15.556], [8.545, 7.534, 8.141], [7.664, 5.426, 22.038], [9.326, 1.55, 20.111], [2.412, 6.545, 22.335], [2.483, 6.738, 20.193], [4.436, 1.312, 18.111], [9.414, 1.293, 22.336], [9.374, 7.058, 20.162], [7.662, 7.952, 21.846], [4.968, 8.623, 14.736], [4.162, 3.961, 23.435], [4.154, 2.705, 21.852], [5.912, 7.918, 23.798], [2.412, 1.296, 22.336], [2.669, 9.25, 19.657], [5.914, 6.544, 22.33], [4.161, 9.21, 23.433], [2.415, 5.111, 23.865], [2.459, 9.09, 16.925], [7.673, 1.646, 17.929], [0.659, 7.951, 21.849], [6.087, 0.017, 18.401], [2.178, 0.229, 18.125], [4.154, 2.779, 19.636], [5.915, 5.109, 23.858], [0.66, 2.702, 21.854], [5.485, 6.259, 15.973], [9.415, 0.404, 18.157], [5.913, 1.294, 22.335], [9.413, 2.666, 23.806], [2.41, 7.918, 23.804], [5.912, 10.358, 23.861], [2.413, 10.36, 23.862], [4.162, 0.179, 22.043], [7.662, 2.702, 21.851], [5.87, 9.33, 20.065], [2.346, 5.421, 18.531], [7.626, 2.887, 19.731], [0.658, 2.888, 19.7], [4.302, 8.058, 19.706], [7.938, 4.134, 18.066], [4.92, 8.951, 17.841], [0.662, 9.207, 23.433], [7.663, 9.206, 23.432], [9.413, 10.356, 23.863], [9.39, 4.17, 20.084], [2.482, 1.308, 16.477], [3.79, 3.928, 17.823], [7.472, 7.927, 19.777], [0.598, 4.298, 18.174], [7.663, 0.177, 22.044], [3.959, 2.477, 16.247], [5.876, 5.283, 17.742], [9.412, 7.915, 23.801], [0.926, 8.11, 19.785], [0.212, 6.678, 14.467], [7.664, 3.96, 23.431], [6.017, 1.518, 20.137], [9.412, 5.109, 23.86], [7.998, 2.326, 12.754], [0.663, 3.958, 23.438], [2.385, 1.481, 20.004], [5.912, 2.669, 23.803], [4.225, 6.539, 18.271], [0.663, 0.175, 22.043], [0.665, 5.424, 22.044], [2.411, 2.669, 23.808], [9.415, 6.543, 22.331], [4.154, 7.954, 21.849], [5.885, 6.758, 20.268], [4.162, 5.428, 22.043], [7.541, 6.576, 18.235], [7.974, 9.6, 18.779], [2.428, 6.117, 16.606], [3.828, 7.824, 16.391], [5.307, 7.334, 12.101], [0.358, 9.709, 18.813], [5.779, 10.31, 14.201], [5.976, 3.616, 16.361], [2.445, 3.986, 19.99], [4.46, 4.841, 13.125], [6.778, 10.07, 16.232], [2.942, 3.662, 14.832], [7.88, 3.142, 16.291], [8.822, 6.162, 14.334], [5.264, 6.499, 13.882], [5.828, 4.004, 19.484], [0.642, 6.763, 18.374], [1.847, 5.732, 14.807], [6.044, 10.201, 12.201], [4.962, 1.423, 14.858], [8.116, 7.96, 15.017], [8.774, 4.909, 15.817], [9.433, 9.984, 16.376], [9.439, 5.544, 18.612], [7.577, 4.018, 11.786], [5.413, 8.744, 9.982]]}, "structure_after_r2SCAN": {"cell_angstrom": [10.5, 10.5, 29.0], "elements": "O O O O Si O O Si Si Si O O Si O O O O Si Si O O O O O Si Si O Si O O O O O Si Si Si O Si Si Si Si O O O O O O Si O O O O O O O O O O Si Si Si O O Si O O Si O O O Si O O O Hf O O Hf O O O Hf O O Hf O Hf Hf O O O O Hf Hf Hf O O O Hf Hf O O O O O O O Hf Hf Hf Hf O O Hf Hf O O O O Hf O O Hf Hf O Hf O Hf O O O Hf O O O O O O Hf O O O O O O Zr O O Zr O O O O O Zr Zr Zr O O Zr O O O O O Zr Zr O", "tags": "010010111110011101101110100110101000000001110010011010100001000001101110212112121222212221121112211222222211111112221111121121121212121222221211111111111111111111111111", "positions_angstrom": [[6.782, 2.084, 7.375], [7.974, 8.969, 10.483], [2.41, 1.189, 8.172], [6.141, 0.869, 5.135], [0.608, 4.161, 11.916], [6.708, 7.78, 6.404], [8.164, 10.128, 14.037], [0.187, 1.08, 11.291], [10.008, 5.276, 9.646], [8.996, 1.018, 13.606], [1.987, 4.364, 12.822], [4.824, 8.987, 5.256], [7.979, 6.825, 6.822], [3.66, 2.357, 12.188], [4.584, 6.13, 9.803], [9.649, 6.784, 10.224], [10.348, 5.186, 8.057], [2.634, 0.357, 9.552], [8.307, 7.545, 9.746], [9.706, 1.882, 7.778], [1.552, 0.482, 10.744], [7.315, 5.235, 13.216], [8.816, 4.267, 10.155], [5.014, 4.557, 7.572], [6.504, 9.756, 10.664], [10.426, 5.354, 6.442], [1.465, 5.712, 5.99], [3.451, 3.578, 13.18], [2.356, 9.325, 9.066], [2.702, 5.34, 8.268], [0.473, 2.614, 11.611], [10.083, 3.88, 5.885], [10.212, 0.441, 12.703], [9.359, 0.531, 8.612], [7.016, 2.098, 5.762], [4.957, 0.007, 5.863], [5.346, 5.989, 5.314], [6.513, 0.741, 8.232], [1.21, 9.049, 7.896], [5.143, 7.518, 5.923], [9.977, 2.309, 6.231], [7.061, 6.564, 10.117], [3.438, 6.694, 14.325], [0.837, 4.928, 10.524], [9.336, 6.486, 5.946], [7.905, 10.429, 8.251], [3.998, 0.994, 10.145], [2.366, 6.455, 7.141], [0.948, 1.643, 5.896], [9.304, 1.716, 15.023], [6.368, 0.675, 9.846], [7.331, 5.355, 7.011], [9.791, 4.614, 12.741], [8.602, 1.874, 5.422], [3.886, 3.573, 9.774], [1.222, 7.476, 7.686], [6.362, 3.542, 5.362], [3.753, 7.246, 6.786], [2.174, 0.802, 6.576], [5.586, 7.137, 10.527], [5.979, 4.816, 6.292], [10.334, 9.829, 8.171], [5.356, 10.391, 7.461], [4.13, 4.898, 8.888], [1.809, 9.721, 6.548], [0.8, 1.2, 18.018], [4.495, 2.437, 10.766], [3.577, 0.885, 5.756], [9.525, 0.917, 10.172], [6.004, 2.976, 11.074], [8.382, 9.186, 15.463], [8.545, 7.534, 8.141], [7.957, 4.954, 21.942], [9.614, 1.096, 20.027], [2.705, 6.073, 22.238], [2.757, 6.299, 20.113], [4.735, 0.942, 18.008], [9.707, 0.822, 22.24], [9.659, 6.606, 20.066], [7.955, 7.48, 21.75], [5.208, 8.287, 14.745], [4.455, 3.49, 23.338], [4.447, 2.233, 21.755], [6.206, 7.446, 23.701], [2.705, 0.825, 22.24], [2.941, 8.805, 19.555], [6.207, 6.072, 22.233], [4.454, 8.739, 23.336], [2.708, 4.639, 23.768], [2.677, 8.693, 16.841], [7.961, 1.26, 17.859], [0.952, 7.48, 21.752], [6.353, -0.387, 18.328], [2.447, -0.179, 18.026], [4.44, 2.351, 19.55], [6.208, 4.638, 23.762], [0.953, 2.231, 21.757], [5.734, 5.891, 15.915], [9.687, -0.015, 18.078], [6.206, 0.822, 22.238], [9.706, 2.195, 23.71], [2.703, 7.447, 23.708], [6.205, 9.886, 23.765], [2.706, 9.888, 23.766], [4.455, -0.292, 21.946], [7.955, 2.23, 21.754], [6.162, 8.893, 19.989], [2.621, 4.991, 18.46], [7.908, 2.462, 19.652], [0.94, 2.447, 19.615], [4.584, 7.644, 19.638], [8.189, 3.748, 18.027], [5.16, 8.579, 17.778], [0.955, 8.735, 23.337], [7.956, 8.735, 23.335], [9.706, 9.885, 23.766], [9.683, 3.719, 19.992], [2.758, 0.939, 16.401], [4.059, 3.542, 17.768], [7.765, 7.505, 19.681], [0.884, 3.87, 18.1], [7.956, -0.295, 21.948], [4.186, 2.16, 16.166], [6.147, 4.919, 17.693], [9.705, 7.444, 23.704], [1.204, 7.68, 19.69], [0.392, 6.423, 14.514], [7.957, 3.488, 23.335], [6.303, 1.073, 20.054], [9.705, 4.638, 23.764], [8.134, 2.091, 12.747], [0.956, 3.487, 23.341], [2.674, 1.032, 19.915], [6.205, 2.198, 23.706], [4.492, 6.144, 18.206], [0.956, -0.296, 21.947], [0.958, 4.952, 21.948], [2.704, 2.197, 23.712], [9.708, 6.071, 22.235], [4.447, 7.482, 21.752], [6.187, 6.311, 20.157], [4.455, 4.956, 21.947], [7.83, 6.196, 18.119], [8.246, 9.186, 18.685], [2.705, 5.707, 16.547], [4.069, 7.439, 16.356], [5.474, 7.194, 12.111], [0.62, 9.28, 18.727], [5.965, 9.995, 14.168], [6.227, 3.265, 16.322], [2.722, 3.544, 19.917], [4.637, 4.621, 13.062], [7.016, 9.756, 16.179], [3.15, 3.366, 14.77], [8.117, 2.777, 16.254], [9.026, 5.854, 14.342], [5.487, 6.253, 13.847], [6.106, 3.568, 19.413], [0.922, 6.347, 18.276], [2.042, 5.472, 14.756], [6.146, 10.083, 12.186], [5.234, 1.144, 14.8], [8.259, 7.67, 14.904], [9.012, 4.567, 15.808], [9.678, 9.624, 16.262], [9.729, 5.116, 18.515], [7.707, 3.79, 11.768], [5.466, 8.674, 9.992]]}, "run_times": ["melt and quench of 2 cells with the learned potential PET-MAD, 64 runs (168 atoms): 2,068 to 5,684 s each on 4 vCPUs (AMD EPYC, Intel Xeon).", "r²SCAN relaxation, 127 runs (168 atoms): 86 to 1,013 s each on 16 vCPUs (AMD EPYC, Intel Xeon).", "HSE06 single point, 4 runs (168 atoms): 453 to 601 s each on 16 vCPUs (AMD EPYC)."]}